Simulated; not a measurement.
{"formula": "Fr3Co2Cl8", "space_group": "R-3m", "property": "magnetic ground state among collinear orders", "method": {"name": "r²SCAN+U+rVV10 (U = 2.3 eV on Co)", "program": "dft", "known_error": "On oxides and halides with a U in our tests, it told rightly whether a magnet has a net moment or is an antiferromagnet in 158 of 184, missed measured ordered moments by 0.3 μB on average, and gave an order to 10 of 11 that really have none."}, "notes": ["The moments are spins alone, and a site's is that within a sphere whose radius is about 0.4 of its atom's shortest bond.", "A label such as Cl1 counts that element's sites, in the structure's order.", "The values with spin–orbit coupling rest on a further run, with no atom moved and the spins started along c. All the others leave it out.", "Nearly all the compounds of Fr from which the hull is built are copies of like elements' compounds, so a missing competing phase is likelier than usual."], "caution": "Some of these results are doubtful; see the notes after them.", "structure": {"cell": {"a": 7.211, "c": 28.329}, "sites": [["Fr", "3a", 0, 0, 0], ["Fr", "6c", 0, 0, 0.2082], ["Co", "6c", 0, 0, 0.4096], ["Cl", "6c", 0, 0, 0.3314], ["Cl", "18h", 0.1667, 0.8333, 0.5629]], "relaxed_in": "r²SCAN+U+rVV10 (U = 2.3 eV on Co)", "starting_structure": "a guess, made by putting other elements into another crystal's structure, with its cell estimated from like compounds, by learned potentials and a fit to DFT's volumes"}, "values": {"magnetic_order": "antiferromagnetic", "kind_of_order_is_decided_in_this_method": false, "net_moment_μB_per_formula_unit": 0.0, "site_moments_μB": {"Co": [2.72, -2.72], "Cl1": [0.11, -0.11], "Cl2": [0.1, -0.1]}, "with_spin_orbit": {"sizes_of_spin_moments_μB": {"Co": 2.72}}, "without_it_on_the_same_k_points": {"sizes_of_spin_moments_μB": {"Co": 2.72}}, "list_of_orders": [{"order": "the ground state's order (spins opposed in none of the Co–Co pairs at 5.12 Å, none at 5.98 Å and all at 6.01 Å)", "energy_meV_per_magnetic_atom": -1.0}, {"order": "parallel spins", "energy_meV_per_magnetic_atom": 0}, {"order": "spins opposed in none of the Co–Co pairs at 5.12 Å, all at 5.98 Å and none at 6.01 Å", "energy_meV_per_magnetic_atom": 0.3}, {"order": "spins opposed in none of the Co–Co pairs at 5.12 Å, none at 5.98 Å and half at 6.01 Å", "energy_meV_per_magnetic_atom": 1.2}, {"order": "spins opposed in all of the Co–Co pairs at 5.12 Å, none at 5.98 Å and all at 6.01 Å", "energy_meV_per_magnetic_atom": 4.6}]}, "ground_state": {"method": "r²SCAN+U+rVV10", "program": "dft", "energy_above_hull_meV_per_atom": 45}, "notes_on_the_results": {"notes": ["By their coarse meshes of k-points, the list's energies can be several meV off.", "The magnetic order is undecided, since the lowest states are too close to rank with confidence. One of them has a net moment of 7.0 μB per formula unit, and the values are for another. Spins are parallel out to 5.12 Å, and opposed in 2/3 of the Co–Co pairs at 6.00 Å and in 2/3 at 7.21 Å. The spins form alternating (110) layers, 3.6 Å apart.", "This is the lowest state found from 13 collinear starts. The list's distances and energies, per Co, are from rougher runs with fewer k-points, on the structure relaxed from parallel spins. With the full k-points, and relaxed only where that promised a gain, this state lies 0.9 meV per Co below parallel spins. Relaxing this order promised next to no gain, so its structure is the one to which the parallel start relaxed. The list leaves out further states, from +1.6 up.", "In its magnetic order, a distortion strains the crystal by up to 0.6% and shifts atoms by up to 0.03 Å, which is averaged out in the structure that is given.", "The electrons with a U may settle in several states, and this is the lowest that a search found in this cell. A run that starts from free atoms' orbitals, with high parallel spins, ends instead in another metallic state. Before DFT's relaxation, which may have begun from a structure that a learned potential had relaxed, that lies 6 meV per atom above the lowest state that a search of the orbitals finds.", "The crystal comes out as a metal with its U, which suits insulators: a U favours moments, and an order of charges or orbitals that would open a gap can be missed."]}}